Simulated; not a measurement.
{"formula": "BaPdBiSb", "space_group": "Cmcm", "property": "Bader charges", "method": {"name": "r²SCAN+rVV10, with Bader's analysis of the density", "program": "our DFT code", "known_error": "In our tests on over 100 crystals, our DFT code's and VASP's mean charges of an element differed by 0.01 e in the median, and by about 0.3 e at most, in perchlorates, where our DFT code's match a calculation with all the electrons."}, "notes": ["A Bader charge is not an oxidation state: in a salt it's usually smaller, and in an alloy it also counts how the atoms share the space.", "Our own script averages the atoms' charges, and gives any maximum of the density on a bond between two like atoms of a non-metal or metalloid to those atoms.", "Electrons between the atoms, as in an electride, count as an atom's unless the density has a maximum there.", "The values leave out spin–orbit coupling."], "values": {"mean_charges_e": {"Ba": 1.29, "Pd": -0.65, "Bi": -0.04, "Sb": -0.61}, "mean_basin_volumes_Å3": {"Ba": 28.3, "Pd": 23.4, "Bi": 28.8, "Sb": 36.3}}, "structure": {"cell": {"a": 4.947, "b": 18.883, "c": 5}, "sites": [["Ba", "4c", 0, 0.1041, 0.25], ["Pd", "4c", 0, 0.3201, 0.25], ["Bi", "4c", 0, 0.7494, 0.25], ["Sb", "4c", 0, 0.4593, 0.25]], "relaxed_in": "r²SCAN+rVV10", "starting_structure": "a calculated one from the Open Quantum Materials Database"}, "ground_state": {"method": "r²SCAN+rVV10", "program": "our DFT code", "energy_above_hull_meV_per_atom": 17, "magnetic_order": "none"}, "run_times": {"this_property": ["Our DFT code, r²SCAN+rVV10 single point with Bader charges (8 atoms, 384 k-points): 13 s on 16 vCPUs (AMD EPYC)."]}}